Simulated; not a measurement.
{"formula": "C28H18N4O4S4", "space_group": "P-1", "property": "spin–orbit splittings at the band edges", "method": {"name": "r²SCAN with spin–orbit coupling", "program": "dft", "known_error": "In our tests on 11 semiconductors with no atom heavier than tellurium, r²SCAN's split-off energies were typically 5% under the measured ones (in Carrier and Wei, arXiv:cond-mat/0403409), while its gaps are usually too narrow, and its spin splittings have had only one test against measurement (Sakano et al., arXiv:1205.3005)."}, "notes": ["The bands, and so the gap, were made self-consistent with spin–orbit coupling, with no atom moved.", "The crystal has an inversion, which with time reversal keeps every level twofold, so no band's spins are split.", "Coordinates of k are in the reciprocal axes of the conventional cell."], "caution": "The crystal's structure or ground state is in some doubt; see the notes after the results.", "structure": {"cell": {"a": 5.255, "b": 8.506, "c": 14.138, "alpha": 80.17, "beta": 86.37, "gamma": 84.47}, "sites": [["C", "2i", 0.0192, 0.0069, 0.0504], ["C", "2i", 0.0691, 0.9062, 0.4123], ["C", "2i", 0.084, 0.0358, 0.2423], ["C", "2i", 0.096, 0.4769, 0.6572], ["C", "2i", 0.1133, 0.047, 0.7804], ["C", "2i", 0.1018, 0.0565, 0.3467], ["C", "2i", 0.1445, 0.0612, 0.8749], ["C", "2i", 0.2195, 0.0869, 0.0753], ["C", "2i", 0.2516, 0.102, 0.1699], ["C", "2i", 0.2547, 0.5334, 0.7941], ["C", "2i", 0.3375, 0.119, 0.3669], ["C", "2i", 0.3716, 0.4284, 0.629], ["C", "2i", 0.4473, 0.4189, 0.7883], ["C", "2i", 0.4705, 0.4964, 0.9545], ["H", "2i", -0.003, 0.3727, 0.6904], ["H", "2i", -0.0036, 0.5403, 0.5948], ["H", "2i", 0.0575, 0.8573, 0.6356], ["H", "2i", 0.2458, 0.1, 0.7248], ["H", "2i", 0.3009, 0.126, 0.8896], ["H", "2i", 0.3537, 0.1414, 0.0209], ["H", "2i", 0.3817, 0.3469, 0.577], ["H", "2i", 0.4071, 0.167, 0.1859], ["H", "2i", 0.4705, 0.5348, 0.5999], ["O", "2i", 0.0847, 0.587, 0.7248], ["O", "2i", 0.5034, 0.3425, 0.7115], ["N", "2i", 0.0373, 0.7873, 0.4626], ["N", "2i", 0.4771, 0.8315, 0.6161], ["S", "2i", 0.215, 0.6181, 0.899], ["S", "2i", 0.356, 0.6362, 0.1138]], "relaxed_in": "r²SCAN+rVV10", "starting_structure": "a measured one from the Crystallography Open Database"}, "values": {"r²SCAN_gap_without_the_coupling_eV": 1.17, "r²SCAN_gap_with_the_coupling_eV": 1.17, "valence_top_at": "zone-boundary point k = (0, 0.5, 0.5)", "conduction_bottom_at": "zone-boundary point k = (0.5, 0, 0.5)", "valence_spin_splitting_meV": 0, "valence_spin_splitting_coefficient_α_eV_Å": 0, "conduction_spin_splitting_meV": 0, "conduction_spin_splitting_coefficient_α_eV_Å": 0}, "ground_state": {"method": "r²SCAN+rVV10", "program": "dft", "energy_above_hull_meV_per_atom": 369, "magnetic_order": "none"}, "notes_on_the_results": {"notes": ["Without the coupling, neither edge is a threefold level that lies clear of the other bands, so no split-off energy is given.", "The remaining notes are on the crystal's structure and ground state.", "Its volume ends 7% smaller than in the measured structure from which it began. The calculation leaves out thermal and zero-point expansion.", "In our tests on crystals of molecules, so narrow a gap in r²SCAN+rVV10 was typically 25 to 40% narrower than HSE06's, which may itself be too narrow."]}, "run_times": {"this_property": ["r²SCAN single point, 2 runs (58 atoms): 8 s (20 k-points) and 24 s (72 k-points) on 16 vCPUs (AMD EPYC).", "r²SCAN single point with band energies, 2 runs (58 atoms, 20 k-points): 17 s (bands at 52 k-points) and 20 s (bands at 71 k-points) on 16 vCPUs (AMD EPYC).", "r²SCAN+SOC single point with band energies (58 atoms, 20 k-points, with a search for the band edges over many further k-points): 24 s on 16 vCPUs (AMD EPYC).", "Together these used 25 vCPU-minutes."]}}